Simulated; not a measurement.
{"title": "H₂O₂ breaking the Si–Si chain bond of (*Si)(*SiH)SiF₂, on Si(110), with one H on each top Si atom (after 1 HF)", "sort": "cleavage of a chain bond", "process": "chemical etching, by neutral molecules or atoms in a vacuum, with no ions, light or solvent", "equation": "(*Si)(*SiH)SiF₂ + H₂O₂(g) → (*Si)SiF₂(OH) + *SiH(OH)", "notation": "A star marks an atom that is bound to the rest of the solid, a dot a dangling bond, and (g) one molecule or atom in the gas.", "surface": "Si(110), with one H on each top Si atom. On the reacting Si atom, F took the place of H. The surface had already been through (*Si)(*SiH)₂SiF + HF(g) → (*Si)(*SiH)SiF₂ + *SiH₂. Each earlier step gave the lowest such product that a search found, whatever its barrier.", "molecules": ["H₂O₂, hydrogen peroxide"], "series": [{"series": "A molecule breaks one of a surface atom's bonds (the proton's relay: none; the surface: Si(110), with one H on each top Si atom; the site: 1; the bond: to *SiH (a chain bond); the atom's end groups: F₂; the atom's bonds to the solid: 2; the earlier steps: 1 × HF)", "what_changes": "the etchant", "here": "H₂O₂"}, {"series": "A molecule breaks one of a surface atom's bonds (the etchant: H₂O₂; the proton's relay: none; the surface: Si(110), with one H on each top Si atom; the site: 1; the atom's end groups: F₂; the atom's bonds to the solid: 2; the earlier steps: 1 × HF; the kind of bond: one to the solid)", "what_changes": "the bond", "here": "to *SiH (a chain bond)"}, {"series": "A molecule breaks one of a surface atom's bonds (the etchant: H₂O₂; the proton's relay: none; the atom's end groups: F₂; the atom's bonds to the solid: 2; the earlier steps: 1 × HF; the kind of bond: one to the solid)", "what_changes": "the surface and its site, and where an atom has unlike bonds the one that breaks", "here": "Si(110), with one H on each top Si atom; site 1; (*Si)(*SiH)SiF₂; bond to *SiH (a chain bond)"}, {"series": "A molecule breaks one of a surface atom's bonds (the etchant: H₂O₂; the proton's relay: none; the surface: Si(110), with one H on each top Si atom; the site: 1; the atom's end groups at first: F; the kind of bond: one to the solid; the earlier steps' gas: HF)", "what_changes": "the number of earlier steps on that atom, and where an atom has unlike bonds the one that breaks", "here": "1, (*Si)(*SiH)SiF₂, bond to *SiH (a chain bond)"}], "method": {"slab": "The slab was cut from the bulk crystal, with 5 atomic layers and an H-capped back. The lowest layer and its H are held. For this record DFT relaxed all but the 24 held atoms of the slab's 86 (Si₆₀H₂₄F₂), in a periodic cell of 11.53 by 10.87 Å at 90° (1.25 nm²) that is 22.5 Å high. The cell's sides and the held atoms' places were set beforehand, with our DFT code, another plane-wave PAW code.", "dft": "Plane-wave PAW DFT in VASP 6.6.1, with a cutoff of 500 eV, a 2×2 mesh of k-points shifted from Γ by 0.5 and 0.5 of a step, Gaussian smearing of 0.01 eV and a dipole correction. Each gas is one molecule in a box, at the same cutoff. The PAW datasets are VASP's F_GW_new, H_GW, O_GW_new and Si, whose projectors are applied in real space on slabs. Structures were converged on r²SCAN+rVV10's own forces, to 0.03 eV/Å unless a doubt says otherwise, by our optimiser, in which a learned potential only chooses the next point. Each energy is then a single point from a fresh start, with its total moment held at a whole number. Where a closed shell on a slab had orbitals that polarise easily, or a narrow gap, a start with opposed moments was tried too, and a triplet if that won, if the gap was narrow or, in r²SCAN+rVV10, if one atom had filled and empty levels close together. A molecule with a small gap was tried at other total moments. Other methods began from r²SCAN+rVV10's moments, and on a slab kept an open shell's total. The lowest state is given, and that search can miss a lower one. The values in HSE06-D3(BJ), rev-vdW-DF2 and RPBE are such single points on r²SCAN+rVV10's structures, and not those methods' own minima or saddles. RPBE has no dispersion term, so can put a state that dispersion binds, as it does a large adsorbed molecule, far too high. Short launches in RPBE start each run, seed its spins, and print the charges of r²SCAN+rVV10's orbitals, which they then hold still. Their energies and forces, of which VASP can warn, aren't used. HSE06's exact exchange is on VASP's coarser grid (PRECFOCK = Fast), which by an estimate puts about 1% of such cases off by 0.02 to 0.05 eV, or over 10% of a small value.", "search": "Paths were searched with the potential PET-MAD (PET-MAD-S 1.6, learned from r²SCAN without spin), with D3(BJ) added. From 1 choice of reacting atoms it relaxed 80 poses with the bonds half made, tried to climb from 16 of them to saddles, and drove the bonds from 26 other starts, and found 0 paths. A path, or another reaction altogether, may exist. Beside those counts, a second search from 40 new starts, with another learned potential, offered DFT no further path. Paths that begin after some other reaction were refused. That was so for 10 of the first search's tries, so another reaction may come first. Products with no other broken bond were also sought from every side of the bond. A further try sought open lines along which to lead the etchant to the bond, but none looked promising in PET-MAD, so DFT followed none.", "zero_point_terms": "They are harmonic, from the vibrations of 13 atoms at and around the reacting bonds, with all the others held. DFT's are from central differences of 0.03 Å, which soften the turning of an X–H, so that a free H₂'s or HF's reads up to about 200i cm⁻¹. "}, "known_errors": ["Where 17 saddles from the same search were set against experiments, mostly for small molecules on silicon and metals, r²SCAN+rVV10's energy from the gas was off by 0.38 eV on average (70% of their mean size), and too low in 16. Against seven measured activation energies of eliminations from silanes, halodisilanes and germanes in the gas, r²SCAN+rVV10 with zero-point terms was off by 0.18 eV on average (8%), and missed our mark on the changes between like reactions (0.28 eV off, or about 100% of their mean size). On those molecules ωB97M-V (7%) and CCSD(T) (5%) met our marks. The highest step of one atom's removal didn't predict the measured activation energies of eight whole etches of Si and SiO₂, and missed our mark. Three of those, all by halogens or their atoms, had a stage for which no path to a stable product was found, and the other five were off by 0.8 eV on average (about 80%). These checks, and any counts of repeated searches, are from calculations in our DFT code, another code. The quickest 26 of 28 steps that were searched afresh in both codes had the same sort of outcome, though in one a search found only a part of the path. Their r²SCAN+rVV10 barriers and other energies differed by a mean 0.018 eV (under 2%), and by at most 0.05 eV but for two reaction energies (0.13 and 0.28 eV), whose searches probably found different products. The other 2 weren't compared.", "In a random 44 steps with a whole barrier, a harder search from another seed moved that by a mean 0.04 eV (3%), and lowered no highest saddle by over 0.05 eV, but in two it found only a barrier 0.3 or 0.5 eV (5 or 48%) higher. Of eight with a partial or stray path, it lowered one by 1.05 eV (75% of those barriers' mean). Of 11 with no barrier, it gave a saddle in one. ", "Energies are electronic ones, extrapolated to no smearing, with no zero-point, thermal or entropy terms and no spin–orbit coupling. They hold for this slab and coverage, and the slab's size wasn't varied for this case.", "A surface that earlier steps prepared may not be in its lowest form. ", "An earlier step can leave the site far uphill, by up to 4 eV on diamond and SiC and about 1 eV on H-ended (110) faces of Si and Ge. The next step can relieve that strain, which may then be half or more of its reaction energy."], "doubts": ["In this step both of the molecule's halves form new bonds. A step in which one atom is taken and the rest escapes as a radical wasn't searched, and may be easier."], "reacting_bonds": {"mechanism_searched": "The reacting Si atom gains OH, and the Si atom from which it parts gains OH.", "where_the_product's_search_began": "directly", "bonds_to_form": ["Si49–O87", "Si58–O88"], "bonds_to_break": ["O87–O88", "Si49–Si58"]}, "outcome": "No path for this step was found, so the barrier is unknown. The search ended thus: “The search with the potential found no path.” The product is the lowest that a separate search with the potential found, relaxed by DFT. That was the first search's, and a lower one was then found. But a freer search for the etchant's first reaction there, which has a record of its own, did find a path on which this bond parts.", "values": [{"quantity": "barrier", "definition": "No path was found.", "eV": null}, {"quantity": "reaction energy", "definition": "The energy of the surface after the step less that of the reactants apart. It's negative where the step releases energy.", "eV": {"r²SCAN+rVV10": -4.92, "HSE06-D3(BJ)": -4.69, "rev-vdW-DF2": -4.5, "RPBE": -3.48}, "agreement": "The slab's 3 methods with dispersion agree on the sign, and span 0.42 eV, or 9% of r²SCAN+rVV10's value. RPBE, without dispersion, has the same sign as r²SCAN+rVV10.", "zero_point_term_to_add_eV": {"r²SCAN+rVV10": 0.1}}, {"quantity": "reaction energy to the lowest product found", "definition": "The same equation's energy, to the lowest product of a separate search over sites and conformers, which a learned potential proposed and DFT relaxed. No path to that product was calculated. This case's series take this value. Its route or site: directly. In it Si49 is bonded to F84, O87, F85, O88 and Si46; Si58 is bonded to H81, O88, Si40 and Si51; O87 is bonded to H89 and Si49; O88 is bonded to H90, Si58 and Si49.", "eV": {"r²SCAN+rVV10": -5.01, "HSE06-D3(BJ)": -4.76, "rev-vdW-DF2": -4.57, "RPBE": -3.55}, "agreement": "The slab's 3 methods with dispersion agree on the sign, and span 0.44 eV, or 9% of r²SCAN+rVV10's value. RPBE, without dispersion, has the same sign as r²SCAN+rVV10."}], "states": {"about": "All of these are r²SCAN+rVV10's, unless a key names another method. An atom's number is its place in the cell, and a bonded neighbour is any atom within about 1.3 times the sum of the covalent radii, which at a saddle can be a mere contact. Energies count from the surface before the step, with any arriving gas far away. Stiff vibrations are the harmonic ones above 1300 cm⁻¹, of the atoms around the reacting bonds alone. A slab's gap and edges are those of the whole thin slab at its k-points, surface states and underside included, so they aren't the material's own. Those points omit Γ, so they can overstate even the slab's gap, and serve only to compare states. Where a molecule has no bound empty level, its LUMO is a state of its box. The dipole is the whole cell's, and is positive where its positive end is on top. Bader's charges are left out where their basins were doubtful, and on a slab with covalent bonds between like atoms, where their signs can mislead. Hirshfeld's are on another scale, and are usually several times smaller. ", "in_order": [{"state": "the surface before the step", "is": "a minimum", "lengths_Å": {"Si49–Si58": 2.35}, "stiff_vibrations_per_cm": [2154, 2170], "bonded_neighbours_Å": {"Si49": "F85 1.62, F84 1.62, Si58 2.35, Si46 2.38", "Si58": "H81 1.49, Si51 2.35, Si49 2.35, Si40 2.36"}, "hirshfeld_charges_e": {"Si49": 0.3, "Si58": 0.07}, "gap_eV": {"r²SCAN+rVV10": 2.05, "HSE06-D3(BJ)": 2.49}, "band_edges_from_the_vacuum_eV": {"r²SCAN+rVV10": {"highest_filled": -5.5, "lowest_empty": -3.45}, "HSE06-D3(BJ)": {"highest_filled": -5.75, "lowest_empty": -3.26}}, "dipole_e_Å": -0.14}, {"state": "the arriving gas", "is": "a molecule of H₂O₂", "lengths_Å": {"O87–O88": 1.45}, "stiff_vibrations_per_cm": [1326, 1430, 3721, 3733], "bonded_neighbours_Å": {"O87": "H89 0.97, O88 1.45", "O88": "H90 0.97, O87 1.45"}, "hirshfeld_charges_e": {"O87": -0.16, "O88": -0.16}, "homo_lumo_gap_eV": {"r²SCAN+rVV10": 5.91, "HSE06-D3(BJ)": 7.35}}, {"state": "the surface after the step", "is": "a minimum", "energy_eV": -4.92, "lengths_Å": {"Si49–O87": 1.65, "Si58–O88": 1.71, "O87–O88": 2.39, "Si49–Si58": 3.31}, "stiff_vibrations_per_cm": [2190, 2196, 3580, 3804], "bonded_neighbours_Å": {"Si49": "F84 1.61, F85 1.65, O87 1.65, O88 1.97, Si46 2.44", "Si58": "H81 1.49, O88 1.71, Si51 2.33, Si40 2.34", "O87": "H89 0.96, Si49 1.65", "O88": "H90 0.97, Si58 1.71, Si49 1.97"}, "hirshfeld_charges_e": {"Si49": 0.42, "Si58": 0.23, "O87": -0.28, "O88": -0.19}, "gap_eV": {"r²SCAN+rVV10": 2.04, "HSE06-D3(BJ)": 2.47}, "band_edges_from_the_vacuum_eV": {"r²SCAN+rVV10": {"highest_filled": -5.3, "lowest_empty": -3.26}, "HSE06-D3(BJ)": {"highest_filled": -5.56, "lowest_empty": -3.09}}, "dipole_e_Å": -0.01, "other_bonds_since_the_reactants": "Si49–O88 formed"}]}, "structures": {"about": "Positions in Å of the reacting groups and the atoms that hold them, with the vacuum along +z. The minima and saddles are r²SCAN+rVV10's. The slab is periodic in its plane, so two bonded atoms may be printed a cell apart.", "the surface before the step": "Si40 7.65 6.77 12.98; Si46 5.81 2.65 13.04; Si49 6.20 3.70 15.14; Si51 9.69 4.13 14.89; Si58 7.75 5.45 14.93; H81 7.76 6.35 16.13; F84 7.15 2.64 15.92; F85 5.02 3.69 16.25", "the surface after the step": "Si40 7.68 6.82 12.93; Si46 5.84 2.68 13.21; Si49 6.04 3.11 15.61; Si51 9.68 4.09 14.85; Si58 8.01 5.70 14.96; H81 8.35 6.71 15.99; F84 7.49 2.94 16.28; F85 5.66 1.52 15.86; O87 4.84 3.70 16.58; O88 6.57 5.01 15.58; H89 4.27 3.00 16.91; H90 5.86 5.59 15.89"}, "run_times": ["search for the lowest product with the learned potential PET-MAD and D3(BJ), 2 runs (86 to 90 atoms): 248 to 384 s each on 16 vCPUs (AMD EPYC, Intel Xeon).", "relaxations with the learned potential PET-MAD and D3(BJ) (86 atoms): 125 s on 8 vCPUs (AMD EPYC).", "search for the step's paths with the learned potential PET-MAD and D3(BJ), 2 runs (90 atoms): 1,442 to 5,142 s each on 16 vCPUs (AMD EPYC, Intel Xeon).", "starts for a second search with the learned potential PET-MAD and D3(BJ), 2 runs (90 atoms): 262 to 343 s each on 8 vCPUs (AMD EPYC).", "searches for saddles and their ends with a learned potential, and not DFT, 2 runs (90 atoms): 180 to 187 s each on one shared H100.", "single points of a molecule or a capped cluster in HSE06-D3(BJ), ωB97M-V, r²SCAN+rVV10, in a triple-zeta basis, in PySCF, 5 runs (4 to 26 atoms): 19 to 415 s each on 8 vCPUs (AMD EPYC, Intel Xeon).", "CCSD(T) of a molecule or a capped cluster in a triple-zeta basis, with MP2 in a quadruple-zeta one, in PySCF, 4 runs (22 to 26 atoms): 624 to 3,008 s each on 16 vCPUs (AMD EPYC, Intel Xeon).", "CCSD(T) of a molecule or a capped cluster in a triple-zeta basis, with MP2 in a quadruple-zeta one, in PySCF (4 atoms): 10 s on 8 vCPUs (AMD EPYC).", "search for open lines to the bond with the learned potential PET-MAD and D3(BJ) (90 atoms): 891 s on 16 vCPUs (AMD EPYC).", "search for an intact product with the learned potential PET-MAD and D3(BJ) (90 atoms): 711 s on 16 vCPUs (AMD EPYC)."]}